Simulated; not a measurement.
{"formula": "La4SbPSe2", "space_group": "P2/m", "property": "orbital make-up of the electronic states", "method": {"name": "r²SCAN+rVV10, with Löwdin's projections of the states", "program": "our DFT code", "known_error": "In our tests on 61 crystals, our DFT code and VASP agreed within 0.05 eV on a centre and 1 point on a share nine times in ten, but another choice of orbitals often changes a share by 10 to 60% of itself, and typically moves a centre by 0.1 eV, or by 0.3 for an early metal's d and 0.7 for a metal's p."}, "notes": ["Our DFT code projects the states on free atoms' orbitals, made orthogonal by Löwdin's method, and our own script averages over energy, so counts and shares are approximate.", "A shell's centre is the mean energy of the middle 80% of its filled states, over all its element's atoms, and its marks are the means around their 10% and 90% points. Its count includes its share of the bonds, so a formally empty shell has one too.", "Energies are from the Fermi level, and states are counted down to −12 eV, or −17 for La 5d, Sb 5s, Sb 5p, P 3p and Se 4p. A shell may have gaps between its marks, so its centre is a mean and needn't be a level. Weight in a distant band can pull a mark far out, and the centre too.", "Densities of states are of both spins, and are converged to about 5%, except beside narrow peaks and in dips. Those at the Fermi level are averaged over about 0.1 eV, so beside a steep edge they take in its tail.", "The rest of the states lies in shells that aren't named, such as most elements' outer s, or in no orbital, as between the atoms. Most metals' empty p shells aren't projected on, so their neighbours' counts and shares take in part of that weight.", "The d shell of La is wide enough to take in part of the neighbours' states, so its weight in the filled states and at the Fermi level can be too high.", "The f shell of La is empty in the free atom, so its count is mixed in from other states, and its weight in the filled states and at the Fermi level depends much on the projection.", "These states are calculated without spin–orbit coupling, which would split Sb 5p and Se 4p."], "structure": {"cell": {"a": 7.557, "b": 4.374, "c": 7.617, "beta": 109.42}, "sites": [["La", "2m", 0.2416, 0, 0.7351], ["La", "2n", 0.2509, 0.5, 0.2633], ["Sb", "1a", 0, 0, 0], ["P", "1f", 0, 0.5, 0.5], ["Se", "1e", 0.5, 0.5, 0], ["Se", "1g", 0.5, 0, 0.5]], "relaxed_in": "r²SCAN+rVV10", "starting_structure": "a calculated one from the Alexandria database"}, "values": {"filled_shells": {"La 5d": {"electrons_per_atom": 2.0, "centre_eV": null, "lower_mark_eV": null, "upper_mark_eV": -0.4}, "La 4f": {"electrons_per_atom": 0.2, "centre_eV": -2.22, "lower_mark_eV": -4.7, "upper_mark_eV": -0.2}, "Sb 5s": {"electrons_per_atom": 1.4, "centre_eV": -9.23, "lower_mark_eV": -9.3, "upper_mark_eV": -8.8}, "Sb 5p": {"electrons_per_atom": 3.6, "centre_eV": -2.35, "lower_mark_eV": -3.3, "upper_mark_eV": -1.9}, "P 3p": {"electrons_per_atom": 3.8, "centre_eV": -2.6, "lower_mark_eV": -3.3, "upper_mark_eV": -2.2}, "Se 4p": {"electrons_per_atom": 4.5, "centre_eV": -4.17, "lower_mark_eV": -4.8, "upper_mark_eV": -3.0}}, "states_at_the_fermi_level_per_eV_per_atom": 0.41, "mean_states_per_eV_per_atom_in_ranges_from_the_fermi_level": {"−1.5 to 0 eV": 0.17, "−0.3 to 0 eV": 0.39, "0 to 0.3 eV": 0.41, "0 to 1.5 eV": 0.8}, "shares_at_the_fermi_level_percent": {"La 5d": 74, "La 4f": 13, "Se 4p": 4, "Sb 5p": 3, "P 3p": 2, "the rest": 5}, "states_at_the_fermi_level_per_eV_per_atom_of_its_element": {"La 5d": 0.61, "La 4f": 0.11, "Sb 5s": 0.001, "Sb 5p": 0.096, "P 3p": 0.06, "Se 4p": 0.058}}, "ground_state": {"method": "r²SCAN+rVV10", "program": "our DFT code", "energy_above_hull_meV_per_atom": 32, "magnetic_order": "none"}, "notes_on_the_results": {"notes": ["Part of La 5d lies far down, among the s bands, which pull its lower mark down to −8.3 eV, and can pull its centre too, which comes out at −3.03 eV, so neither is given as a value.", "Within 1.5 eV of the Fermi level the density of states, per eV and atom and averaged over about 0.1 eV, is highest (2.13) at the upper end of that range. Within 1.5 eV of the Fermi level it is lowest (0.003) at −1.30 eV."]}, "run_times": {"this_property": ["Our DFT code, r²SCAN+rVV10 single point with density of states (8 atoms, 200 k-points, 1,215-point k-mesh for the density of states): 37 s on 16 vCPUs (AMD EPYC)."]}}